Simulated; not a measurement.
{"formula": "HfTaRu2", "space_group": "Fm-3m", "property": "orbital make-up of the electronic states", "method": {"name": "r²SCAN, with Löwdin's projections of the states", "program": "our DFT code", "known_error": "In our tests on 61 crystals, our DFT code and VASP agreed within 0.05 eV on a centre and 1 point on a share nine times in ten, but another choice of orbitals often changes a share by 10 to 60% of itself, and typically moves a centre by 0.1 eV, or by 0.3 for an early metal's d and 0.7 for a metal's p."}, "notes": ["Our DFT code projects the states on free atoms' orbitals, made orthogonal by Löwdin's method, and our own script averages over energy, so counts and shares are approximate.", "A shell's centre is the mean energy of the middle 80% of its filled states, over all its element's atoms, and its marks are the means around their 10% and 90% points. Its count includes its share of the bonds, so a formally empty shell has one too.", "Energies are from the Fermi level, and states are counted down to −12 eV, or −17 for Hf 5d and Ta 5d. A shell may have gaps between its marks, so its centre is a mean and needn't be a level. Weight in a distant band can pull a mark far out, and the centre too.", "Densities of states are of both spins, and are converged to about 5%, except beside narrow peaks and in dips. Those at the Fermi level are averaged over about 0.1 eV, so beside a steep edge they take in its tail.", "The rest of the states lies in shells that aren't named, such as most elements' outer s, or in no orbital, as between the atoms. Most metals' empty p shells aren't projected on, so their neighbours' counts and shares take in part of that weight.", "These states are calculated without spin–orbit coupling, which would split Hf 5d and Ta 5d."], "caution": "The crystal's structure or ground state is in some doubt; see the notes after the results.", "structure": {"cell": {"a": 6.38}, "sites": [["Hf", "4a", 0, 0, 0], ["Ta", "4b", 0.5, 0.5, 0.5], ["Ru", "8c", 0.25, 0.25, 0.25]], "relaxed_in": "r²SCAN", "starting_structure": "a calculated one from the Alexandria database"}, "values": {"filled_shells": {"Hf 5d": {"electrons_per_atom": 2.9, "centre_eV": -3.71, "lower_mark_eV": -5.7, "upper_mark_eV": -1.5}, "Ta 5d": {"electrons_per_atom": 3.7, "centre_eV": -3.67, "lower_mark_eV": -5.5, "upper_mark_eV": -1.2}, "Ru 4d": {"electrons_per_atom": 7.3, "centre_eV": -3.58, "lower_mark_eV": -5.3, "upper_mark_eV": -1.9}}, "states_at_the_fermi_level_per_eV_per_atom": 0.76, "mean_states_per_eV_per_atom_in_ranges_from_the_fermi_level": {"−1.5 to 0 eV": 0.27, "−0.3 to 0 eV": 0.47, "0 to 0.3 eV": 1.11, "0 to 1.5 eV": 1.4}, "shares_at_the_fermi_level_percent": {"Ru 4d": 55, "Ta 5d": 25, "Hf 5d": 13, "the rest": 6}, "states_at_the_fermi_level_per_eV_per_atom_of_its_element": {"Hf 5d": 0.4, "Ta 5d": 0.78, "Ru 4d": 0.84}}, "ground_state": {"method": "r²SCAN", "program": "our DFT code", "energy_above_hull_meV_per_atom": 56, "magnetic_order": "ferromagnetic", "kind_of_order_is_decided_in_this_method": false}, "notes_on_the_results": {"notes": ["Within 1.5 eV of the Fermi level the density of states, per eV and atom and averaged over about 0.1 eV, is highest (1.59) at +0.40 eV. Within 1.5 eV of the Fermi level it is lowest (0.094) at −0.85 eV.", "The remaining notes are on the crystal's structure and ground state.", "The magnetic order is undecided, since the lowest states are too close to rank with confidence. DFT often gives a metal weak moments that the real one lacks, so this one's may not be real."]}, "run_times": {"this_property": ["Our DFT code, r²SCAN single point with density of states (4 atoms, 10×10×10 k-mesh, 18×18×18 k-mesh for the density of states, spin-polarised): 36 s on 4 vCPUs (AMD EPYC)."]}}